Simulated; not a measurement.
{"formula": "CaTiO3", "space_group": "Imma", "property": "refractive index and optical absorption", "method": {"name": "r²SCAN by independent particles, moved to HSE06's gap, without excitons, local fields, phonons or spin–orbit coupling", "program": "dft", "known_error": "In our tests on 54 crystals with direct gaps over 1.2 eV, it missed the refractive index measured below the gap by 3% on average, while Abbe numbers were about a quarter too high, and absorption near the edge was often only half the measured."}, "notes": ["The onsets share the error of HSE06's gap. In our tests on 25 oxides of early transition metals to which it gave 2 to 4 eV, HSE06 missed the measured gap, mostly an edge of absorption, by 0.4 eV on average, and was usually too wide.", "Coordinates of k are in the reciprocal axes of the conventional cell.", "The remaining notes are on the crystal's structure and ground state.", "The gap in r²SCAN is typically 20 to 30% too narrow, by our tests."], "values": {"refractive_index_at_long_wavelengths": 2.23, "electronic_permittivity": 4.96, "refractive_index_at_589_nm": 2.31, "refractive_index_at_589_nm_by_polarisation": {"along a": 2.3, "along b": 2.32, "along c": 2.31}, "birefringence_at_long_wavelengths": 0.016, "birefringence_at_589_nm": 0.018, "abbe_number": 19, "onset_of_direct_absorption_at_1_per_μm_eV": 4.03, "onset_above_band_gap_eV": 0.28, "onset_of_direct_absorption_at_10_per_μm_eV": 4.23, "direct_absorption_at_589_nm_per_μm": 0, "efficiency_of_an_ideal_solar_cell_0.5_μm_thick_by_direct_absorption_percent": 0.0}, "measured": ["Measured on CaTiO3 (Pnma): electronic permittivity 6 (square of refractive index).", "Measured on CaTiO3 (Pnma): electronic permittivity 5.7 (single crystal, infrared reflectivity fit).", "Measured on CaTiO3 (Pnma): electronic permittivity 6 (from n squared).", "Measured on CaTiO3 (perovskite, Pnma): refractive index 2.38 (at 589 nm, mean index).", "Measured on CaTiO3 (Pnma): refractive index 2.35 (at 589 nm).", "Measured on CaTiO3 (perovskite, Pnma): refractive index 2.3.", "Measured on CaTiO3 (perovskite, Pnma): refractive index 2.34 (at 589 nm).", "Measured on CaTiO3 (perovskite, Pnma): refractive index 2.38 (at 589 nm, single value).", "Measured on CaTiO3 (Pnma): refractive index 2.35 (average index).", "Measured on CaTiO3 (perovskite, Pnma): refractive index 2.34 (mean index).", "Measured on CaTiO3 (perovskite, orthorhombic, Pnma): size of the birefringence 0.002 (single crystal, at 589 nm).", "Measured on CaTiO3 (perovskite, Pnma): size of the birefringence 0.017 (at 589 nm)."], "structure": {"cell": {"a": 5.422, "b": 7.601, "c": 5.431}, "sites": [["Ca", "4e", 0, 0.25, 0.4881], ["Ti", "4a", 0, 0, 0], ["O", "4e", 0, 0.25, 0.9159], ["O", "8g", 0.25, 0.0456, 0.25]], "relaxed_in": "r²SCAN", "starting_structure": "a calculated one from the Materials Project"}, "ground_state": {"method": "r²SCAN", "program": "dft", "energy_above_hull_meV_per_atom": 12, "magnetic_order": "none"}, "notes_on_the_results": {"notes": ["Every transition is moved up by 1.12 eV, which makes the least direct gap 3.83 eV, as in HSE06. The band gap in HSE06 is 3.75 eV, and without phonons nothing is absorbed between the two.", "The transition across r²SCAN's least direct gap, at a point near k = (0, 0.5, 0), is forbidden or nearly so: its Kane energy 2|p|²/m is under 0.01 eV. The first transition at that point whose mean Kane energy is 1 eV or more lies 0.37 eV higher.", "The polarisations' onsets lie close together: their spread, from where one reaches 1 per μm to where all do, is 0.07 eV.", "Up to 11 eV, the mean ε₂, smoothed, has peaks of 9.2 at 5.9 eV, 4.1 at 7.2 eV and 5.8 at 9.7 eV.", "The remaining notes are on the crystal's structure and ground state.", "The crystal lies 12 meV per atom above another structure of this formula, a measured one (COD 1567488) in space group Pnma."]}, "run_times": {"this_property": ["HSE06 single point with band energies (10 atoms, 75 k-points, bands at 5 k-points): 21 s on 16 vCPUs (Intel Xeon).", "r²SCAN single point with independent-particle optics, 2 runs (10 atoms, 5×5×5 k-mesh): 10 s (1 k-point for the optics, 36 empty bands) and 97 s (47 empty bands) on 4 vCPUs (AMD EPYC).", "Together these used 13 vCPU-minutes."]}}